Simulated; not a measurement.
{"formula": "Cs3Ag2I7", "space_group": "I4/mmm", "property": "Bader charges", "method": {"name": "r²SCAN+rVV10, with Bader's analysis of the density", "program": "our DFT code", "known_error": "In our tests on over 100 crystals, our DFT code's and VASP's mean charges of an element differed by 0.01 e in the median, and by about 0.3 e at most, in perchlorates, where our DFT code's match a calculation with all the electrons."}, "notes": ["Sites are numbered by element in the order of the structure's list, and are given only where an element's atoms differ by 0.05 e or more.", "A Bader charge is not an oxidation state: in a salt it's usually smaller, and in an alloy it also counts how the atoms share the space.", "Our own script averages the atoms' charges, and gives any maximum of the density on a bond between two like atoms of a non-metal or metalloid to those atoms.", "Electrons between the atoms, as in an electride, count as an atom's unless the density has a maximum there.", "The values leave out spin–orbit coupling."], "caution": "The crystal's structure or ground state is in some doubt; see the notes after the results.", "structure": {"cell": {"a": 5.772, "c": 29.963}, "sites": [["Cs", "2a", 0, 0, 0], ["Cs", "4e", 0, 0, 0.1794], ["Ag", "4e", 0, 0, 0.4028], ["I", "2b", 0, 0, 0.5], ["I", "4e", 0, 0, 0.3062], ["I", "8g", 0, 0.5, 0.0913]], "relaxed_in": "r²SCAN+rVV10", "starting_structure": "a calculated one from the Alexandria database"}, "values": {"mean_charges_e": {"Cs": 0.83, "Ag": 0.42, "I": -0.48}, "charges_of_unlike_sites_e": {"I1": -0.35, "I2": -0.62, "I3": -0.44}, "mean_basin_volumes_Å3": {"Cs": 39.9, "Ag": 18.7, "I": 47.1}}, "ground_state": {"method": "r²SCAN+rVV10", "program": "our DFT code", "energy_above_hull_meV_per_atom": 8, "magnetic_order": "none"}, "notes_on_the_results": {"notes": ["The basins leave out 2% of the cell, where the density is under 0.001 electrons per bohr³.", "The remaining notes are on the crystal's structure and ground state.", "By the formula's charges, there are holes on its Ag or its anions, which r²SCAN+rVV10 may spread too far. So the real crystal may have moments or a gap, as most other salts with such holes do in our calculations."]}, "run_times": {"this_property": ["Our DFT code, r²SCAN+rVV10 single point with Bader charges (12 atoms, 243 k-points): 21 s on 16 vCPUs (Intel Xeon)."]}}